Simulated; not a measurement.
{"formula": "Ti3Ni2IrGa3", "space_group": "P-62m", "property": "Bader charges", "method": {"name": "r²SCAN, with Bader's analysis of the density", "program": "our DFT code", "known_error": "In our tests on over 100 crystals, our DFT code's and VASP's mean charges of an element differed by 0.01 e in the median, and by about 0.3 e at most, in perchlorates, where our DFT code's match a calculation with all the electrons."}, "notes": ["A Bader charge is not an oxidation state: in a salt it's usually smaller, and in an alloy it also counts how the atoms share the space.", "Our own script averages the atoms' charges, and gives any maximum of the density on a bond between two like atoms of a non-metal or metalloid to those atoms.", "Electrons between the atoms, as in an electride, count as an atom's unless the density has a maximum there.", "The values leave out spin–orbit coupling."], "caution": "The crystal's structure or ground state is in some doubt; see the notes after the results.", "values": {"mean_charges_e": {"Ti": 1.36, "Ni": -1.08, "Ir": -1.46, "Ga": -0.16}, "mean_basin_volumes_Å3": {"Ti": 10.3, "Ni": 16.1, "Ir": 20.3, "Ga": 14.6}}, "structure": {"cell": {"a": 7.049, "c": 2.955}, "sites": [["Ti", "3f", 0.3778, 0, 0], ["Ni", "2d", "1/3", "2/3", 0.5], ["Ir", "1a", 0, 0, 0], ["Ga", "3g", 0.7003, 0, 0.5]], "relaxed_in": "r²SCAN", "starting_structure": "a calculated one from the Open Quantum Materials Database"}, "ground_state": {"method": "r²SCAN", "program": "our DFT code", "energy_above_hull_meV_per_atom": 72, "magnetic_order": "ferromagnetic"}, "notes_on_the_results": {"notes": ["The remaining notes are on the crystal's structure and ground state.", "DFT often gives a metal weak moments that the real one lacks, so this one's may not be real."]}, "run_times": {"this_property": ["Our DFT code, r²SCAN single point with Bader charges (9 atoms, 833 k-points, spin-polarised): 3.3 min on 4 vCPUs (Intel Xeon)."]}}